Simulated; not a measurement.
{"formula": "C32H36N2O4S2", "space_group": "P-1", "property": "orbital make-up of the electronic states", "method": {"name": "r²SCAN+rVV10, with Löwdin's projections of the states", "program": "our DFT code", "known_error": "In our tests on 61 crystals, our DFT code and VASP agreed within 0.05 eV on a centre and 1 point on a share nine times in ten, but another choice of orbitals often changes a share by 10 to 60% of itself, and typically moves a centre by 0.1 eV, or by 0.3 for an early metal's d and 0.7 for a metal's p."}, "notes": ["Our DFT code projects the states on free atoms' orbitals, made orthogonal by Löwdin's method, and our own script averages over energy, so counts and shares are approximate.", "A shell's centre is the mean energy of the middle 80% of its filled states, over all its element's atoms, and its marks are the means around their 10% and 90% points. Its count includes its share of the bonds, so a formally empty shell has one too.", "Energies are from the valence-band top, and states are counted down to −12 eV. A shell may have gaps between its marks, so its centre is a mean and needn't be a level. Weight in a distant band can pull a mark far out, and the centre too.", "The shares of the highest filled and the lowest empty state are means over any states that are degenerate with them. Those within 0.3 eV can differ, since a flatter band nearby can outweigh that state.", "The rest of the states lies in shells that aren't named, such as most elements' outer s, or in no orbital, as between the atoms.", "The remaining notes are on the crystal's structure and ground state.", "In a crystal of molecules, the gap in r²SCAN+rVV10 was typically 35 to 45% narrower than by G₀W₀ in our tests."], "caution": "Some of these results are doubtful; see the notes after them.", "values": {"filled_shells": {"C 2p": {"electrons_per_atom": 2.8, "centre_eV": -5.11, "lower_mark_eV": -9.3, "upper_mark_eV": -1.9}, "H 1s": {"electrons_per_atom": 0.7, "centre_eV": -5.38, "lower_mark_eV": -10.1, "upper_mark_eV": -2.8}, "O 2p": {"electrons_per_atom": 4.4, "centre_eV": -4.22, "lower_mark_eV": -8.2, "upper_mark_eV": -1.5}, "N 2p": {"electrons_per_atom": 3.5, "centre_eV": -3.84, "lower_mark_eV": -9.0, "upper_mark_eV": -1.6}, "S 3p": {"electrons_per_atom": 3.8, "centre_eV": -3.85, "lower_mark_eV": -7.7, "upper_mark_eV": -1.6}}, "shares_within_0.3_eV_of_the_valence_band_top_percent": {"C 2p": 82, "S 3p": 6, "N 2p": 6, "O 2p": 2, "H 1s": 2, "the rest": 2}, "shares_within_0.3_eV_of_the_conduction_band_bottom_percent": {"C 2p": 59, "S 3p": 19, "N 2p": 15, "O 2p": 4, "the rest": 3}, "shares_of_the_highest_filled_state_percent": {"C 2p": 83, "S 3p": 6, "N 2p": 5, "O 2p": 3, "H 1s": 1, "the rest": 2}, "shares_of_the_lowest_empty_state_percent": {"C 2p": 61, "S 3p": 17, "N 2p": 13, "O 2p": 5, "H 1s": 1, "the rest": 4}}, "structure": {"cell": {"a": 8.405, "b": 9.044, "c": 10.09, "alpha": 105.46, "beta": 104.25, "gamma": 99.95}, "sites": [["C", "2i", 0.0001, 0.2597, 0.2353], ["C", "2i", 0.0208, 0.242, 0.5557], ["C", "2i", 0.0581, 0.1597, 0.6544], ["C", "2i", 0.0669, 0.9033, 0.2944], ["C", "2i", 0.0688, 0.6115, 0.8139], ["C", "2i", 0.1438, 0.7383, 0.4878], ["C", "2i", 0.1473, 0.3265, 0.3705], ["C", "2i", 0.1533, 0.3129, 0.5051], ["C", "2i", 0.1887, 0.6754, 0.9677], ["C", "2i", 0.2311, 0.8845, 0.3392], ["C", "2i", 0.268, 0.8003, 0.4353], ["C", "2i", 0.2631, 0.5486, 0.014], ["C", "2i", 0.351, 0.1805, 0.0443], ["C", "2i", 0.3675, 0.9494, 0.2857], ["C", "2i", 0.4155, 0.4552, 0.4873], ["C", "2i", 0.4466, 0.1234, 0.1597], ["H", "2i", 0.0378, 0.4829, 0.1944], ["H", "2i", 0.0382, 0.9672, 0.2187], ["H", "2i", 0.0444, 0.1917, 0.1507], ["H", "2i", 0.101, 0.8229, 0.7506], ["H", "2i", 0.1339, 0.5568, 0.7401], ["H", "2i", 0.1193, 0.724, 0.0406], ["H", "2i", 0.1718, 0.6687, 0.559], ["H", "2i", 0.1848, 0.1424, 0.6877], ["H", "2i", 0.1615, 0.4469, 0], ["H", "2i", 0.2522, 0.082, 0.9606], ["H", "2i", 0.293, 0.2717, 0.0913], ["H", "2i", 0.2906, 0.7756, 0.9779], ["H", "2i", 0.3413, 0.5928, 0.1272], ["H", "2i", 0.3413, 0.5049, 0.948], ["H", "2i", 0.3947, 0.7835, 0.4668], ["H", "2i", 0.4367, 0.2311, 0.993], ["H", "2i", 0.511, 0.0346, 0.119], ["H", "2i", 0.4586, 0.7786, 0.7522], ["O", "2i", 0.3243, 0.0534, 0.2186], ["O", "2i", 0.5022, 0.9141, 0.2999], ["N", "2i", 0.2955, 0.4068, 0.3628], ["S", "2i", 0.3557, 0.4029, 0.6239]], "relaxed_in": "r²SCAN+rVV10", "starting_structure": "a measured one from the Crystallography Open Database"}, "ground_state": {"method": "r²SCAN+rVV10", "program": "our DFT code", "energy_above_hull_meV_per_atom": 149, "magnetic_order": "none"}, "notes_on_the_results": {"notes": ["What a shell has below the lowest energy that is counted, as in the 2s bands of N, O and F, is left out, so its count can be short. That limit may run through a band here, so the marks and centres of H 1s may depend on it.", "The remaining notes are on the crystal's structure and ground state.", "Its volume ends 8% smaller than in the measured structure from which it began. The calculation leaves out thermal and zero-point expansion."]}, "run_times": {"this_property": ["Our DFT code, r²SCAN+rVV10 single point with density of states (76 atoms, 36 k-points, 294-point k-mesh for the density of states): 4.9 min on 16 vCPUs (Intel Xeon)."]}}